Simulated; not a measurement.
{"formula": "Cs3NpBr6", "space_group": "P2_1/c", "property": "refractive index and optical absorption", "method": {"name": "r²SCAN+rVV10 by independent particles, moved to HSE06's gap, without excitons, local fields, phonons or spin–orbit coupling", "program": "dft", "known_error": "We have no test on magnets, and in our tests on 54 other crystals with direct gaps over 1.2 eV, it missed the refractive index measured below the gap by 3% on average."}, "notes": ["In a magnet one shift for all transitions is crude, and those within an ion's own shell, which colour many such crystals, are missing. With Np, spin–orbit coupling could lower the edge by anything from almost nothing to about 1.2 eV, and no value from this spectrum is corrected for that. If p, d or f levels of Np form a band edge, spin–orbit coupling mixes them, which can brighten a weak or forbidden transition, though not one that parity forbids, and can shrink the spread between polarisations. r²SCAN+rVV10 misplaces the f levels of Np, so the transitions from or to them are unreliable.", "Spin–orbit coupling, which is left out, splits a partly filled f shell, and may change the gap and this spectrum markedly.", "The onsets share the error of HSE06's gap. We have no test on such magnets, and in our tests on four magnetic dioxides of actinides HSE06 missed the measured gap by 0.3 eV on average.", "The remaining notes are on the crystal's structure and ground state.", "A partly filled 5f shell has several states in r²SCAN, and a calculation can end in one that is up to 0.1 eV per atom above the lowest, with another gap and another ranking of the magnetic orders.", "The ground state's moments on neptunium are the spins alone, without the orbital moments that spin–orbit coupling brings. The real moments on neptunium, and their order, may be quite different, or they may vanish.", "r²SCAN puts the filled 5f levels of neptunium too high and the empty ones too low, so the real gap may be much wider than r²SCAN's, as it was by 1.5 to 2 eV in our tests of three dioxides.", "With spin–orbit coupling a gap in r²SCAN+rVV10 is usually too narrow, so it needn't be nearer the real one than the gap without.", "r²SCAN+rVV10 can choose the wrong magnetic order, or give one to a crystal that really has none."], "caution": "The crystal's structure or ground state is in some doubt; see the notes after the results.", "values": {"refractive_index_at_long_wavelengths": 1.65, "electronic_permittivity": 2.73, "refractive_index_at_589_nm": 1.68, "refractive_index_at_589_nm_by_polarisation": {"at 22° from a": 1.67, "at 15° from c": 1.67, "along b": 1.69}, "birefringence_at_long_wavelengths": 0.02, "birefringence_at_589_nm": 0.023, "abbe_number": 40, "onset_of_direct_absorption_at_1_per_μm_eV": 4.87, "onset_above_band_gap_eV": 1.07, "onset_of_direct_absorption_at_10_per_μm_eV": 5.09, "direct_absorption_at_589_nm_per_μm": 0, "efficiency_of_an_ideal_solar_cell_0.5_μm_thick_by_direct_absorption_percent": 0.0}, "structure": {"cell": {"a": 8.035, "b": 9.145, "c": 14.655, "beta": 126.44}, "sites": [["Cs", "2a", 0, 0, 0], ["Cs", "4e", 0.2903, 0.0866, 0.7491], ["Np", "2d", 0.5, 0, 0.5], ["Br", "4e", 0.1418, 0.0573, 0.2717], ["Br", "4e", 0.2507, 0.6627, 0.0481], ["Br", "4e", 0.4202, 0.226, 0.0684]], "relaxed_in": "r²SCAN+rVV10", "starting_structure": "a calculated one from the Alexandria database"}, "ground_state": {"method": "r²SCAN+rVV10", "program": "dft", "energy_above_hull_meV_per_atom": 37, "magnetic_order": "ferromagnetic", "kind_of_order_is_decided_in_this_method": false}, "notes_on_the_results": {"notes": ["Every transition is moved up by 1.89 eV, which makes the least direct gap 3.83 eV, as in HSE06. The band gap in HSE06 is 3.80 eV, and without phonons nothing is absorbed between the two.", "The transition across r²SCAN+rVV10's least direct gap, at Γ, is forbidden or nearly so: its Kane energy 2|p|²/m is under 0.01 eV. No transition at that point up to 3.0 eV higher has a mean Kane energy of 1 eV.", "Direct absorption that is under 1 per μm, but can still matter in a thick piece, begins at the least direct gap of 3.83 eV.", "Some polarisation reaches 1 per μm at 4.84 eV, and at 5.02 eV all of them do, a spread of 0.18 eV. The first polarisation lies along b and the last at 7° from a, 90° apart.", "Up to 11 eV, the mean ε₂, smoothed by 0.1 eV, has peaks of 0.97 at 5.3 eV, 0.42 at 6.3 eV, 3.5 at 8.0 eV and 4.2 at 9.6 eV.", "The remaining notes are on the crystal's structure and ground state.", "Another structure of this formula, one built by analogy with a form of Cs₃LaBr₆, in space group P2_1/c too but with its atoms arranged differently, lies 32 meV per atom below the crystal.", "The magnetic order is undecided, since the lowest states are too close to rank with confidence. The spins lie 8.0 Å or more apart and hardly couple, so they would be paramagnetic at all but the lowest temperatures."]}, "run_times": {"this_property": ["HSE06 single point with band energies, 2 runs (20 atoms, 12 k-points, bands at 6 k-points, spin-polarised): 11 to 13 min each on 32 vCPUs (Intel Xeon).", "PBEsol+U single point, 2 runs (20 atoms, 4 k-points, spin-polarised): 14 to 57 s each on 4 vCPUs (AMD EPYC).", "PBEsol+U single point (20 atoms, 4 k-points, spin-polarised): 71 s on 16 vCPUs (Intel Xeon).", "PBEsol+U search for the lowest filling of the orbitals (20 atoms, 4 k-points, spin-polarised, light settings): 3.3 min on 4 vCPUs (AMD EPYC).", "r²SCAN+rVV10 single point with independent-particle optics, 2 runs (20 atoms, 54 k-points, spin-polarised): 5.1 min (1 k-point for the optics, 69 empty bands) and 48 min (166 empty bands, k·p interpolation between the k-points) on 16 vCPUs (Intel Xeon).", "Together these used 28 vCPU-hours."]}}